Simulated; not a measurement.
{"pair": "In–Au", "atomic_numbers": [49, 79], "series": ["Short-range repulsion between In and another atom", "Short-range repulsion between Au and another atom"], "about": "The energy of two neutral atoms as they're pushed together, over that of the separate atoms in the same method. It sets how an ion scatters and slows in plasma etching, sputtering and implantation. Each value is that of the lowest electronic state found with the nuclei at rest. A real collision can be too fast to stay in that state, and can eject electrons, and in a solid the neighbours change the last few eV.", "method": "All-electron calculations in PySCF, spin-unrestricted, with scalar relativity (spin-free X2C), Gaussian nuclei, density fitting and no spin–orbit coupling. The basis is Dyall's uncontracted all-electron triple-zeta one, to which we added even-tempered diffuse functions, and d and f functions in its gaps. It has no counterpoise correction. Of the functionals, r²SCAN is the main one, and only ωB97M-V has a term for dispersion.", "search": "At each distance r²SCAN searched the spins and the numbers of filled σ, π, δ and φ orbitals, in the like double-zeta basis, with real orbitals and the symmetry C2v. It moved one electron at a time, tried the neighbouring distances' configurations and orbitals, and tried opposite spins on the two atoms. The other methods ranked up to twelve of its configurations within 2 eV of its lowest, in that basis. Its own lowest few and each of theirs were then run in the triple-zeta basis, where each method gives its lowest. They all start from r²SCAN's orbitals, so they can miss a state that it puts higher or lacks, as where Hartree–Fock would part the two spins further, or slide into another of the same symmetry. No solution's stability was tested, so one may be a saddle point, and too high. For each free atom, up to eight within 2 eV were run in every method. A d-block atom was also run from every high-spin filling of its s and d orbitals, and of their hybrids. Under about 100 eV, Hartree–Fock then made a like search of its own for the pair, and gives the lower of its two results. MP2 and CCSD(T) weren't run on that search's states.", "correlated_methods": "CCSD(T) is unrestricted MP2 in the triple-zeta basis, plus the difference between CCSD(T) and MP2 in the double-zeta one, without its highest empty orbitals. For the pair it's the lowest over the configurations that are lowest in r²SCAN, ωB97M-V or MP2. A run with an amplitude over 0.6 has broken down, and isn't counted, for the pair or for an atom. CCSD(T) also needs the same Hartree–Fock determinant in both bases. So under 100 eV it isn't given where a jump in the difference between their MP2 correlation energies suggests otherwise, as at about 0.2% of points. MP2 and CCSD(T) correlate the outer 24 of the 128 electrons, and are given only at distances where a gap still lies between those and the rest. In MP2 tests of four heavy pairs that freeze shallow shells, that raised the repulsion by up to 4% at 20 to 110 eV, and by up to 16% at a few eV.", "formulas": "ZBL, Kr–C and Molière aren't calculations of this pair. They're the general screened Coulomb formulas that simulators of sputtering and implantation use, with the last two on Firsov's screening length, as in SDTrimSP's manual (Mutzke et al., report IPP 2019-02).", "numerical_checks": "A sample of 89 pairs was searched again, about twice as widely. Atoms with open d shells are the hardest to search, and there is one such atom in 39 of those pairs, and two in 14. Of the sample's 1845 distances, the second search was over 0.05 eV lower at 5 (at worst by 0.08 eV, for Mg–La at 2.2 Å, or 4% of its energy of 2.11 eV), and the first at 4 (at worst by 0.12 eV, for Br–Zr at 2 Å, or 7.1% of its energy of -1.67 eV). At 24 test geometries of 12 pairs, a much finer grid, exact integrals on the same density, and dropping fewer nearly dependent functions each moved r²SCAN's repulsion by at most 0.004 eV, and at most 0.7%.", "lab_check": "This sort of pair hasn't been checked against measurements, which we have only for pairs of noble gases. Pairs of noble gases missed our check against 26 curves of 14 pairs, which were fitted to the scattering of fast beams between 1954 and 1974, and mostly come from one review (Leonas, Sov. Phys. Usp. 15, 266 (1973)). At the middles of those curves, from 0.4 to 78 eV, r²SCAN's closest approach is off by a mean 5.4% (the mark was 5%, the signed mean is +3.7% and the worst 13%), CCSD(T)'s by 5.4% and the ZBL formula's by 9.7%. In its changes between pairs, of a mean 0.61 Å, r²SCAN is off by 21% (the mark was a third), with the right sign in 219 of the 222 over 0.1 Å.", "free_atoms_in_r²SCAN": {"In": {"spin": 1, "highest_filled_level_eV": -3.06}, "Au": {"spin": 1, "highest_filled_level_eV": -6.33}}, "energies_eV": [{"distance_Å": 0.4, "r²SCAN": 8466.9, "LDA": 8444.8, "PBE0": 8461.3, "ωB97M-V": 8466.1, "Hartree–Fock": 8476.5, "ZBL": 9284.9, "Kr–C": 8064.0, "Molière": 9782.2}, {"distance_Å": 0.45, "r²SCAN": 5899.5, "LDA": 5881.5, "PBE0": 5895.7, "ωB97M-V": 5899.8, "Hartree–Fock": 5908.9, "ZBL": 6538.2, "Kr–C": 5605.1, "Molière": 7063.4}, {"distance_Å": 0.5, "r²SCAN": 4249.2, "LDA": 4234.6, "PBE0": 4246.7, "ωB97M-V": 4250.0, "Hartree–Fock": 4258.2, "ZBL": 4710.1, "Kr–C": 3984.8, "Molière": 5176.9}, {"distance_Å": 0.6, "r²SCAN": 2364.1, "LDA": 2352.8, "PBE0": 2362.8, "ωB97M-V": 2365.4, "Hartree–Fock": 2373.9, "ZBL": 2576.8, "Kr–C": 2124.0, "Molière": 2870.9}, {"distance_Å": 0.7, "r²SCAN": 1363.4, "LDA": 1354.4, "PBE0": 1362.3, "ωB97M-V": 1364.6, "Hartree–Fock": 1371.5, "ZBL": 1486.2, "Kr–C": 1193.8, "Molière": 1640.6}, {"distance_Å": 0.8, "r²SCAN": 807.2, "LDA": 800.6, "PBE0": 806.7, "ωB97M-V": 808.4, "Hartree–Fock": 813.8, "ZBL": 891.9, "Kr–C": 696.6, "Molière": 957.5}, {"distance_Å": 0.9, "r²SCAN": 497.5, "LDA": 492.4, "PBE0": 497.3, "ωB97M-V": 498.6, "Hartree–Fock": 502.9, "MP2": 500.4, "CCSD(T)": 501.1, "ZBL": 552.5, "Kr–C": 417.6, "Molière": 567.8}, {"distance_Å": 1.0, "r²SCAN": 316.6, "LDA": 312.4, "PBE0": 316.7, "ωB97M-V": 317.7, "Hartree–Fock": 321.9, "MP2": 318.6, "CCSD(T)": 319.6, "ZBL": 351.5, "Kr–C": 255.2, "Molière": 340.9}, {"distance_Å": 1.1, "r²SCAN": 204.3, "LDA": 201.0, "PBE0": 204.7, "ωB97M-V": 205.5, "Hartree–Fock": 209.2, "MP2": 205.8, "CCSD(T)": 206.7, "ZBL": 229.0, "Kr–C": 158.3, "Molière": 206.8}, {"distance_Å": 1.2, "r²SCAN": 133.1, "LDA": 130.4, "PBE0": 133.6, "ωB97M-V": 134.3, "Hartree–Fock": 137.7, "MP2": 134.1, "CCSD(T)": 135.1, "ZBL": 152.4, "Kr–C": 99.27, "Molière": 126.5}, {"distance_Å": 1.3, "r²SCAN": 87.15, "LDA": 84.93, "PBE0": 87.71, "ωB97M-V": 88.34, "Hartree–Fock": 91.23, "MP2": 87.68, "CCSD(T)": 88.62, "ZBL": 103.4, "Kr–C": 62.8, "Molière": 77.89}, {"distance_Å": 1.4, "r²SCAN": 56.19, "LDA": 54.32, "PBE0": 56.71, "ωB97M-V": 57.28, "Hartree–Fock": 59.69, "MP2": 56.24, "CCSD(T)": 57.18, "ZBL": 71.35, "Kr–C": 40.01, "Molière": 48.25}, {"distance_Å": 1.5, "r²SCAN": 35.64, "LDA": 33.78, "PBE0": 36.07, "ωB97M-V": 36.55, "Hartree–Fock": 38.74, "MP2": 35.22, "CCSD(T)": 36.15, "ZBL": 50.03, "Kr–C": 25.64, "Molière": 30.05}, {"distance_Å": 1.6, "r²SCAN": 21.81, "LDA": 20.24, "PBE0": 22.28, "ωB97M-V": 22.7, "Hartree–Fock": 24.99, "MP2": 21.38, "CCSD(T)": 22.22, "ZBL": 35.58, "Kr–C": 16.51, "Molière": 18.79}, {"distance_Å": 1.8, "r²SCAN": 6.795, "LDA": 5.6, "PBE0": 7.285, "ωB97M-V": 7.624, "Hartree–Fock": 9.7, "MP2": 6.413, "CCSD(T)": 7.113, "ZBL": 18.64, "Kr–C": 6.926, "Molière": 7.436}, {"distance_Å": 2.0, "r²SCAN": 0.404, "LDA": -0.557, "PBE0": 0.876, "ωB97M-V": 1.154, "Hartree–Fock": 3.029, "MP2": 0.12, "CCSD(T)": 0.677, "ZBL": 10.15, "Kr–C": 2.944, "Molière": 2.979}, {"distance_Å": 2.2, "r²SCAN": -2.187, "LDA": -2.991, "PBE0": -1.75, "ωB97M-V": -1.517, "Hartree–Fock": 0.189, "MP2": -2.37, "CCSD(T)": -1.945, "ZBL": 5.689, "Kr–C": 1.264, "Molière": 1.206}, {"distance_Å": 2.4, "r²SCAN": -3.093, "LDA": -3.788, "PBE0": -2.7, "ωB97M-V": -2.496, "Hartree–Fock": -0.941, "MP2": -3.191, "CCSD(T)": -2.88, "ZBL": 3.256, "Kr–C": 0.547, "Molière": 0.492}], "closest_approach": {"about": "The turning point of a head-on collision with that energy in the centre-of-mass frame, by interpolating each method's energies.", "values": [{"energy_eV": 1, "distance_Å": {"r²SCAN": 1.971, "LDA": 1.929, "PBE0": 1.994, "ωB97M-V": 2.008, "Hartree–Fock": 2.122, "MP2": 1.958, "CCSD(T)": 1.984, "ZBL": 2.841, "Kr–C": 2.256, "Molière": 2.242}, "formulas'_errors_in_%_of_r²SCAN's_distance": {"ZBL": 44.1, "Kr–C": 14.4, "Molière": 13.7}, "of_the_methods_but_Hartree–Fock": {"spread_in_%_of_r²SCAN's_distance": 4.0, "against_ZBL": "all stop the atoms closer together"}}, {"energy_eV": 3, "distance_Å": {"r²SCAN": 1.897, "LDA": 1.864, "PBE0": 1.912, "ωB97M-V": 1.923, "Hartree–Fock": 2.001, "MP2": 1.886, "CCSD(T)": 1.906, "ZBL": 2.43, "Kr–C": 1.996, "Molière": 1.998}, "formulas'_errors_in_%_of_r²SCAN's_distance": {"ZBL": 28.1, "Kr–C": 5.2, "Molière": 5.4}, "of_the_methods_but_Hartree–Fock": {"spread_in_%_of_r²SCAN's_distance": 3.1, "against_ZBL": "all stop the atoms closer together"}}, {"energy_eV": 10, "distance_Å": {"r²SCAN": 1.74, "LDA": 1.72, "PBE0": 1.748, "ωB97M-V": 1.755, "Hartree–Fock": 1.794, "MP2": 1.734, "CCSD(T)": 1.746, "ZBL": 2.005, "Kr–C": 1.715, "Molière": 1.736}, "formulas'_errors_in_%_of_r²SCAN's_distance": {"ZBL": 15.2, "Kr–C": -1.4, "Molière": -0.3}, "of_the_methods_but_Hartree–Fock": {"spread_in_%_of_r²SCAN's_distance": 2.0, "against_ZBL": "all stop the atoms closer together"}}, {"energy_eV": 30, "distance_Å": {"r²SCAN": 1.536, "LDA": 1.524, "PBE0": 1.539, "ωB97M-V": 1.542, "Hartree–Fock": 1.559, "MP2": 1.533, "CCSD(T)": 1.539, "ZBL": 1.651, "Kr–C": 1.465, "Molière": 1.5}, "formulas'_errors_in_%_of_r²SCAN's_distance": {"ZBL": 7.5, "Kr–C": -4.7, "Molière": -2.3}, "of_the_methods_but_Hartree–Fock": {"spread_in_%_of_r²SCAN's_distance": 1.2, "against_ZBL": "all stop the atoms closer together"}}, {"energy_eV": 100, "distance_Å": {"r²SCAN": 1.268, "LDA": 1.262, "PBE0": 1.269, "ωB97M-V": 1.271, "Hartree–Fock": 1.278, "MP2": 1.269, "CCSD(T)": 1.272, "ZBL": 1.309, "Kr–C": 1.198, "Molière": 1.248}, "formulas'_errors_in_%_of_r²SCAN's_distance": {"ZBL": 3.2, "Kr–C": -5.5, "Molière": -1.5}, "of_the_methods_but_Hartree–Fock": {"spread_in_%_of_r²SCAN's_distance": 0.7, "against_ZBL": "all stop the atoms closer together"}}, {"energy_eV": 300, "distance_Å": {"r²SCAN": 1.012, "LDA": 1.009, "PBE0": 1.012, "ωB97M-V": 1.013, "Hartree–Fock": 1.016, "MP2": 1.014, "CCSD(T)": 1.014, "ZBL": 1.036, "Kr–C": 0.967, "Molière": 1.025}, "formulas'_errors_in_%_of_r²SCAN's_distance": {"ZBL": 2.4, "Kr–C": -4.5, "Molière": 1.3}, "of_the_methods_but_Hartree–Fock": {"spread_in_%_of_r²SCAN's_distance": 0.5, "against_ZBL": "all stop the atoms closer together"}}, {"energy_eV": 1000, "distance_Å": {"r²SCAN": 0.758, "LDA": 0.757, "PBE0": 0.758, "ωB97M-V": 0.759, "Hartree–Fock": 0.76, "ZBL": 0.777, "Kr–C": 0.732, "Molière": 0.792}, "formulas'_errors_in_%_of_r²SCAN's_distance": {"ZBL": 2.5, "Kr–C": -3.4, "Molière": 4.4}, "of_the_methods_but_Hartree–Fock": {"spread_in_%_of_r²SCAN's_distance": 0.2, "against_ZBL": "all stop the atoms closer together"}}, {"energy_eV": 3000, "distance_Å": {"r²SCAN": 0.558, "LDA": 0.557, "PBE0": 0.558, "ωB97M-V": 0.558, "Hartree–Fock": 0.559, "ZBL": 0.574, "Kr–C": 0.544, "Molière": 0.592}, "formulas'_errors_in_%_of_r²SCAN's_distance": {"ZBL": 2.8, "Kr–C": -2.6, "Molière": 6.1}, "of_the_methods_but_Hartree–Fock": {"spread_in_%_of_r²SCAN's_distance": 0.1, "against_ZBL": "all stop the atoms closer together"}}]}, "momentum_transfer_cross_section": {"about": "The classical scattering integral of 1 − cos θ over the impact area, at that energy in the centre-of-mass frame, by our own quadrature. A calculated curve counts only where it's positive, so the pair's attraction is left out. The nuclear stopping is the energy that the moving atom loses to one at rest, integrated over the impact area, and so is that area times half its loss in a head-on collision. It's for the elements' mean masses, and leaves out electronic stopping.", "values": [{"energy_eV": 100, "area_Å²": {"r²SCAN": 5.75, "LDA": 5.7, "PBE0": 5.76, "ωB97M-V": 5.78, "Hartree–Fock": 5.84, "MP2": 5.76, "CCSD(T)": 5.78, "ZBL": 6.17, "Kr–C": 5.08, "Molière": 5.45}, "formulas'_errors_in_%_of_r²SCAN's_area": {"ZBL": 7.2, "Kr–C": -11.7, "Molière": -5.3}, "nuclear_stopping": {"In on Au": {"energy_in_the_laboratory_eV": 158, "eV_Å²": {"r²SCAN": 424.0, "ZBL": 454.0}}, "Au on In": {"energy_in_the_laboratory_eV": 272, "eV_Å²": {"r²SCAN": 727.0, "ZBL": 779.0}}}}, {"energy_eV": 300, "area_Å²": {"r²SCAN": 3.78, "LDA": 3.76, "PBE0": 3.78, "ωB97M-V": 3.79, "Hartree–Fock": 3.81, "MP2": 3.79, "CCSD(T)": 3.8, "ZBL": 3.93, "Kr–C": 3.39, "Molière": 3.76}, "formulas'_errors_in_%_of_r²SCAN's_area": {"ZBL": 4.0, "Kr–C": -10.3, "Molière": -0.5}, "nuclear_stopping": {"In on Au": {"energy_in_the_laboratory_eV": 475, "eV_Å²": {"r²SCAN": 835.0, "ZBL": 869.0}}, "Au on In": {"energy_in_the_laboratory_eV": 815, "eV_Å²": {"r²SCAN": 1430.0, "ZBL": 1490.0}}}}, {"energy_eV": 1000, "area_Å²": {"r²SCAN": 2.17, "LDA": 2.16, "PBE0": 2.17, "ωB97M-V": 2.17, "Hartree–Fock": 2.18, "ZBL": 2.27, "Kr–C": 2.01, "Molière": 2.32}, "formulas'_errors_in_%_of_r²SCAN's_area": {"ZBL": 4.5, "Kr–C": -7.5, "Molière": 6.8}, "nuclear_stopping": {"In on Au": {"energy_in_the_laboratory_eV": 1583, "eV_Å²": {"r²SCAN": 1600.0, "ZBL": 1670.0}}, "Au on In": {"energy_in_the_laboratory_eV": 2715, "eV_Å²": {"r²SCAN": 2750.0, "ZBL": 2870.0}}}}, {"energy_eV": 3000, "area_Å²": {"r²SCAN": 1.22, "LDA": 1.22, "PBE0": 1.22, "ωB97M-V": 1.22, "Hartree–Fock": 1.23, "ZBL": 1.28, "Kr–C": 1.15, "Molière": 1.36}, "formulas'_errors_in_%_of_r²SCAN's_area": {"ZBL": 4.8, "Kr–C": -6.1, "Molière": 11.2}, "nuclear_stopping": {"In on Au": {"energy_in_the_laboratory_eV": 4749, "eV_Å²": {"r²SCAN": 2700.0, "ZBL": 2830.0}}, "Au on In": {"energy_in_the_laboratory_eV": 8146, "eV_Å²": {"r²SCAN": 4640.0, "ZBL": 4860.0}}}}]}, "electronic_states": {"about": "In r²SCAN. The screening is the energy as a share of the bare nuclei's repulsion. The spin is the excess of electrons with one spin over those with the other, or 2S. Where S² is well over S(S + 1), the determinant mixes several spin states, and its spin needn't be the true ground state's. Other methods' spins are given where their lowest configuration's differs. A dipole is positive if the second atom's end is. The next configuration's energy is over the lowest's, and is given only where one that was run lies within 1 eV. It has to differ in its numbers of σ, π, δ or φ electrons, or of doubly filled orbitals.", "values": [{"distance_Å": 0.4, "screening": 0.0608, "electrons": "44 σ, 52 π, 24 δ, 8 φ", "spin": 0, "S²": 0.0, "highest_filled_level_eV": -5.8, "dipole_D": 1.44, "starts_tried": 7}, {"distance_Å": 0.45, "screening": 0.0476, "electrons": "44 σ, 52 π, 24 δ, 8 φ", "spin": 0, "S²": 0.0, "highest_filled_level_eV": -5.97, "dipole_D": -0.76, "spin_in_other_methods": {"Hartree–Fock": 2}, "next_configuration_eV": 0.6, "starts_tried": 15}, {"distance_Å": 0.5, "screening": 0.0381, "electrons": "45 σ, 52 π, 24 δ, 7 φ", "spin": 2, "S²": 2.01, "highest_filled_level_eV": -5.6, "dipole_D": -1.11, "starts_tried": 18}, {"distance_Å": 0.6, "screening": 0.0254, "electrons": "46 σ, 52 π, 24 δ, 6 φ", "spin": 0, "S²": 1.0, "highest_filled_level_eV": -2.07, "dipole_D": 1.27, "spin_in_other_methods": {"LDA": 2, "PBE0": 2, "ωB97M-V": 2, "Hartree–Fock": 2}, "starts_tried": 25}, {"distance_Å": 0.7, "screening": 0.0171, "electrons": "46 σ, 54 π, 24 δ, 4 φ", "spin": 2, "S²": 2.01, "highest_filled_level_eV": -3.42, "dipole_D": -0.93, "next_configuration_eV": 0.94, "starts_tried": 19}, {"distance_Å": 0.8, "screening": 0.0116, "electrons": "46 σ, 54 π, 24 δ, 4 φ", "spin": 2, "S²": 2.01, "highest_filled_level_eV": -4.5, "dipole_D": -0.93, "starts_tried": 11}, {"distance_Å": 0.9, "screening": 0.00803, "electrons": "46 σ, 54 π, 24 δ, 4 φ", "spin": 2, "S²": 2.01, "highest_filled_level_eV": -6.24, "dipole_D": -0.17, "starts_tried": 11}, {"distance_Å": 1.0, "screening": 0.00568, "electrons": "46 σ, 54 π, 24 δ, 4 φ", "spin": 2, "S²": 2.01, "highest_filled_level_eV": -6.51, "dipole_D": 0.41, "starts_tried": 11}, {"distance_Å": 1.1, "screening": 0.00403, "electrons": "46 σ, 54 π, 24 δ, 4 φ", "spin": 2, "S²": 2.01, "highest_filled_level_eV": -6.11, "dipole_D": 0.18, "starts_tried": 12}, {"distance_Å": 1.2, "screening": 0.00287, "electrons": "46 σ, 54 π, 24 δ, 4 φ", "spin": 2, "S²": 2.01, "highest_filled_level_eV": -5.35, "dipole_D": 0.34, "starts_tried": 15}, {"distance_Å": 1.3, "screening": 0.00203, "electrons": "46 σ, 54 π, 24 δ, 4 φ", "spin": 2, "S²": 2.02, "highest_filled_level_eV": -4.62, "dipole_D": 0.11, "next_configuration_eV": 0.2, "starts_tried": 15}, {"distance_Å": 1.4, "screening": 0.00141, "electrons": "47 σ, 53 π, 24 δ, 4 φ", "spin": 2, "S²": 2.01, "highest_filled_level_eV": -4.14, "dipole_D": -0.73, "next_configuration_eV": 0.55, "starts_tried": 14}, {"distance_Å": 1.5, "screening": 0.000959, "electrons": "48 σ, 52 π, 24 δ, 4 φ", "spin": 0, "S²": 0.0, "highest_filled_level_eV": -4.08, "dipole_D": -0.43, "spin_in_other_methods": {"Hartree–Fock": 2}, "next_configuration_eV": 0.19, "starts_tried": 11}, {"distance_Å": 1.6, "screening": 0.000626, "electrons": "48 σ, 52 π, 24 δ, 4 φ", "spin": 0, "S²": 0.0, "highest_filled_level_eV": -4.36, "dipole_D": -0.27, "spin_in_other_methods": {"Hartree–Fock": 2}, "next_configuration_eV": 0.68, "starts_tried": 8}, {"distance_Å": 1.8, "screening": 0.000219, "electrons": "48 σ, 52 π, 24 δ, 4 φ", "spin": 0, "S²": 0.0, "highest_filled_level_eV": -4.73, "dipole_D": -0.26, "starts_tried": 7}, {"distance_Å": 2.0, "screening": 1.45e-05, "electrons": "48 σ, 52 π, 24 δ, 4 φ", "spin": 0, "S²": 0.0, "highest_filled_level_eV": -5.0, "dipole_D": -0.52, "starts_tried": 8}, {"distance_Å": 2.2, "screening": -8.63e-05, "electrons": "48 σ, 52 π, 24 δ, 4 φ", "spin": 0, "S²": 0.0, "highest_filled_level_eV": -5.18, "dipole_D": -1.0, "starts_tried": 8}, {"distance_Å": 2.4, "screening": -0.000133, "electrons": "48 σ, 52 π, 24 δ, 4 φ", "spin": 0, "S²": 0.0, "highest_filled_level_eV": -5.29, "dipole_D": -1.67, "starts_tried": 8}]}, "convergence_with_the_basis": [{"distance_Å": 0.6, "r²SCAN_eV": {"double_zeta": 2395.7, "triple_zeta": 2364.1, "quadruple_zeta": 2353.2}, "triple_over_quadruple_in_%": 0.5}, {"distance_Å": 1.0, "r²SCAN_eV": {"double_zeta": 323.0, "triple_zeta": 316.6, "quadruple_zeta": 314.5}, "triple_over_quadruple_in_%": 0.7}, {"distance_Å": 1.5, "r²SCAN_eV": {"double_zeta": 36.26, "triple_zeta": 35.64, "quadruple_zeta": 35.5}, "triple_over_quadruple_in_%": 0.4}, {"distance_Å": 1.8, "r²SCAN_eV": {"double_zeta": 7.002, "triple_zeta": 6.795, "quadruple_zeta": 6.75}, "triple_over_quadruple_in_%": 0.7}], "against_VASP": {"about": "How close VASP's PAW files can come. These are other runs than those above: r²SCAN without spin and with Fermi smearing of 0.3 eV, for the pair and its atoms, so that both codes treat spin and occupations alike. The values are free energies. VASP had its PBE-made files, a cubic box of 11 Å and the stated cutoff. Its error is against PySCF with all electrons, and includes those of its frozen cores, its overlapping spheres, its cutoff and its box, and that of PySCF's basis. The box's reached 3.5% in tests with Cs, at 3 eV. VASP's error is given as a percentage only where the all-electron repulsion is over 3 eV. A null is a run that didn't converge or finish, as VASP's may not where its spheres overlap far.", "values": [{"distance_Å": 1.1, "all_electrons_eV": 204.9, "VASP_eV": {"In and Au at 400 eV": 40.08, "In_d and Au at 400 eV": 74.33, "In_sv_GW and Au_sv_GW at 900 eV": 208.0}, "error_in_%": {"In and Au at 400 eV": -80.4, "In_d and Au at 400 eV": -63.7, "In_sv_GW and Au_sv_GW at 900 eV": 1.5}}, {"distance_Å": 1.2, "all_electrons_eV": 133.7, "VASP_eV": {"In and Au at 400 eV": 29.46, "In_d and Au at 400 eV": 52.85, "In_sv_GW and Au_sv_GW at 900 eV": 136.1}, "error_in_%": {"In and Au at 400 eV": -78.0, "In_d and Au at 400 eV": -60.5, "In_sv_GW and Au_sv_GW at 900 eV": 1.8}}, {"distance_Å": 1.3, "all_electrons_eV": 87.39, "VASP_eV": {"In and Au at 400 eV": 22.05, "In_d and Au at 400 eV": 39.49, "In_sv_GW and Au_sv_GW at 900 eV": 89.24}, "error_in_%": {"In and Au at 400 eV": -74.8, "In_d and Au at 400 eV": -54.8, "In_sv_GW and Au_sv_GW at 900 eV": 2.1}}, {"distance_Å": 1.4, "all_electrons_eV": 56.39, "VASP_eV": {"In and Au at 400 eV": 16.7, "In_d and Au at 400 eV": 30.1, "In_sv_GW and Au_sv_GW at 900 eV": 57.86}, "error_in_%": {"In and Au at 400 eV": -70.4, "In_d and Au at 400 eV": -46.6, "In_sv_GW and Au_sv_GW at 900 eV": 2.6}}, {"distance_Å": 1.5, "all_electrons_eV": 35.75, "VASP_eV": {"In and Au at 400 eV": 12.56, "In_d and Au at 400 eV": 22.55, "In_sv_GW and Au_sv_GW at 900 eV": 36.62}, "error_in_%": {"In and Au at 400 eV": -64.8, "In_d and Au at 400 eV": -36.9, "In_sv_GW and Au_sv_GW at 900 eV": 2.4}}, {"distance_Å": 1.6, "all_electrons_eV": 22.08, "VASP_eV": {"In and Au at 400 eV": 9.104, "In_d and Au at 400 eV": 16.05, "In_sv_GW and Au_sv_GW at 900 eV": 22.5}, "error_in_%": {"In and Au at 400 eV": -58.8, "In_d and Au at 400 eV": -27.3, "In_sv_GW and Au_sv_GW at 900 eV": 1.9}}, {"distance_Å": 1.8, "all_electrons_eV": 7.162, "VASP_eV": {"In and Au at 400 eV": 3.55, "In_d and Au at 400 eV": 6.26, "In_sv_GW and Au_sv_GW at 900 eV": 7.231}, "error_in_%": {"In and Au at 400 eV": -50.4, "In_d and Au at 400 eV": -12.6, "In_sv_GW and Au_sv_GW at 900 eV": 1.0}}, {"distance_Å": 2.0, "all_electrons_eV": 0.795, "VASP_eV": {"In and Au at 400 eV": -0.051, "In_d and Au at 400 eV": 0.753, "In_sv_GW and Au_sv_GW at 900 eV": 0.797}}, {"distance_Å": 2.2, "all_electrons_eV": -1.787, "VASP_eV": {"In and Au at 400 eV": -1.947, "In_d and Au at 400 eV": -1.772, "In_sv_GW and Au_sv_GW at 900 eV": -1.787}}, {"distance_Å": 2.4, "all_electrons_eV": -2.69, "VASP_eV": {"In and Au at 400 eV": -2.725, "In_d and Au at 400 eV": -2.684, "In_sv_GW and Au_sv_GW at 900 eV": -2.684}}]}, "run_times": ["a free atom's levels in PySCF, in r²SCAN and then Hartree–Fock, to choose its frozen core, 2 runs (1 atoms): 3 to 28 s each on 16 vCPUs (AMD EPYC).", "all-electron runs of a free atom in PySCF: a search of its configurations in r²SCAN, and then LDA, PBE0, ωB97M-V, Hartree–Fock, MP2 and CCSD(T), 2 runs (1 atoms): 30 to 216 s each on 16 vCPUs (AMD EPYC).", "all-electron runs of the pair at each distance in PySCF: a search of its configurations in r²SCAN, and then LDA, PBE0, ωB97M-V, Hartree–Fock, MP2 and CCSD(T) (2 atoms): 4,435 s on 32 vCPUs (AMD EPYC).", "a search of the pair's configurations, in all-electron Hartree–Fock in PySCF (2 atoms): 1,751 s on 32 vCPUs (AMD EPYC).", "all-electron runs of a free atom in PySCF, from each high-spin filling of its s and d orbitals: r²SCAN, LDA, PBE0, ωB97M-V, Hartree–Fock, MP2 and CCSD(T) (1 atoms): 109 s on 16 vCPUs (AMD EPYC).", "all-electron r²SCAN single points without spin in PySCF, of the pair and its atoms (2 atoms): 474 s on 16 vCPUs (Intel Xeon)."]}